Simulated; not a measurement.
{"material": "amorphous Zn₅₇In₂₄Hf₁₄Al₅ oxide", "family": "amorphous oxide semiconductors", "design": {"base": "Zn", "second": "In", "second_percent": 24, "third": "Hf", "third_percent": 14, "fourth": "Al", "fourth_percent": 5}, "nominal_atomic_percent": {"Al": 2.19, "Hf": 6.13, "In": 10.5, "O": 56.24, "Zn": 24.95}, "method": "The learned potential PET-MAD-S 1.6 cooled 6 melts of about 98 atoms (starting temperature 2800 to 3200 K) at 61 to 71 K/ps, with its pressure corrected to DFT's, to 45% of their starting temperature, and then to 300 K in a few ps. r²SCAN+rVV10 then relaxed each glass's atoms and volume at 0 K. Springs kept the hot anions from pairing. So fast a quench leaves more disorder than a real glass has, and the composition may really crystallise or unmix. VASP then calculated the cells in r²SCAN+rVV10 at one k-point, without spin. A cell counts as relaxed if no force is over 0.15 eV/Å. A learned potential proposes how the ions follow a strain or a field, and directions in which it slides are pinned. That can leave one cell's modulus a fifth too high. The moduli are Voigt's averages, an upper bound. Neighbours are counted within 1.32 times the cation's usual distance to its three nearest anions, and their means are over the cations. The mean bond length averages each kind of bond's median. The formation energy is from the elements' crystals and molecules, whose runs had their own cutoff and k-meshes, with no correction. The electrons' responses are plain r²SCAN's. ε∞ is from our DFT code, by perturbation theory on a 3×3×3 mesh, with the cells as VASP had relaxed them. The ions' part of κ is VASP's, with Born charges from a finite field at one k-point. The spectrum is VASP's, of independent electrons on a 3×3×3 mesh, with the empty bands raised by HSE06's shift. Tauc's line is fitted where α is 30,000 to 200,000 per cm, and no gap is given where it ends well below the cells' lowest transitions. The index is at 633 nm, from our DFT code's ε∞, with that spectrum's dispersion.", "check_against_measurements": {"summary": "Against measurements on dense films and bulk glasses of oxides and oxynitrides, this method's mean error, and its root-mean-square error in a change, were: density 1% low and 5% (45 cases); Young's modulus 18% low and 21% (29 cases); index 1% high and 3% (34 cases); dielectric constant κ 3% low and 37% (76 cases); Tauc gap 13% low and 23% (31 cases, and 1 with no value). Over amorphous materials of all sorts, they were 1% high and 2% for 50 bond lengths, and 1% high and 13% for 53 coordination numbers. No formation energy or thermal conductivity was compared. Those cases had ε∞ from VASP's finite field at one k-point, so the index and κ with our DFT code's ε∞ haven't been compared with measurements.", "properties": {"density": {"bar": "met", "least_change_taken_as_resolved": "12%"}, "Young's modulus": {"bar": "missed, with an error in a change of 21% (23% among films), against a bar of 11% and 64% for predicting no change", "least_change_taken_as_resolved": "26%"}, "refractive index": {"bar": "missed, with an error in a change of 4.1% among films, against a bar of 3.5% and 19% for predicting no change", "least_change_taken_as_resolved": "7%"}, "dielectric constant κ": {"bar": "missed, with an error in a change of 37% (45% among films), against a bar of 15% and 90% for predicting no change", "least_change_taken_as_resolved": "57%"}, "mean bond length": {"bar": "missed, with an error in a change of 2.7% among films, against a bar of 2% and 22% for predicting no change", "least_change_taken_as_resolved": "4%"}, "mean coordination number": {"bar": "missed, with an error in a change of 13% (15% among films), against a bar of 10% and 69% for predicting no change", "least_change_taken_as_resolved": "17%"}}}, "density_g_per_cm3": {"mean": 6.398, "standard_error": 0.078, "cells": 5}, "youngs_modulus_gpa": {"mean": 103.146, "standard_error": 3.773, "cells": 5}, "refractive_index": {"mean": 2.061, "standard_error": 0.013, "cells": 3}, "static_dielectric_constant": {"mean": 14.163, "standard_error": 0.595, "cells": 3}, "mean_coordination": {"mean": 4.743, "standard_error": 0.051, "cells": 5}, "mean_bond_length_angstrom": {"mean": 2.037, "standard_error": 0.004, "cells": 5}, "formation_energy_ev_per_atom": {"mean": -2.081, "standard_error": 0.005, "cells": 5}, "reuss_lower_bound_on_youngs_modulus_gpa": 88.583, "neighbours": {"Al": {"O": {"number": 4.455, "median_distance_angstrom": 1.791}}, "Hf": {"O": {"number": 6.0, "median_distance_angstrom": 2.082}}, "In": {"O": {"number": 5.314, "median_distance_angstrom": 2.143}}, "O": {"Al": {"number": 0.178, "median_distance_angstrom": 1.791}, "Hf": {"number": 0.655, "median_distance_angstrom": 2.082}, "In": {"number": 0.985, "median_distance_angstrom": 2.143}, "Zn": {"number": 1.873, "median_distance_angstrom": 1.989}}, "Zn": {"O": {"number": 4.221, "median_distance_angstrom": 1.989}}}, "notes_on_the_results": {"remarks": ["Cell 2 gave no relaxation. The relaxation stalled.", "HSE06's highest filled and lowest empty levels at Γ, which may be a defect's, lie 2.91, 2.96, 2.64 eV apart in the cells. It puts the six levels on each side of the gap 1.23 eV further apart, on average, than r²SCAN does.", "No Tauc gap is given, since the fitted line ends below the cells' lowest transitions.", "The cells' own indices are 2.044, 2.086, 2.053, and those cells' mean density is 6.360 g/cm³."]}, "run_times": ["r²SCAN response to a field in our DFT code, 3 runs (96 atoms): 29 to 50 s each on one H100."]}